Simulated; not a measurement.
{"formula": "Mg14CrSb", "space_group": "P-6m2", "property": "altermagnetism and spin splitting", "method": {"name": "r²SCAN", "program": "dft", "known_error": "Its classing of a given order agreed with a second analysis for all 137 antiferromagnets in our tests, so it is as sure as the calculated order and structure."}, "notes": ["These values belong to the calculated collinear order, which may well not be the real one, and another order would have others.", "The values leave out spin–orbit coupling.", "The remaining notes are on the crystal's structure and ground state.", "r²SCAN puts the magnetic metals Cr, Fe and Co too low in energy beside many of their compounds, so one that has been made can seem unstable, most of all where that element is among its competing phases.", "r²SCAN can give a metal moments that are too large, or that the real one lacks, and can choose the wrong order."], "caution": "The crystal's structure or ground state is in some doubt; see the notes after the results.", "values": {"is_altermagnet": false, "largest_spin_moment_within_a_sphere_μB": 4.09}, "structure": {"cell": {"a": 6.317, "c": 10.204}, "sites": [["Mg", "2g", 0, 0, 0.2501], ["Mg", "3j", 0.8336, 0.1664, 0], ["Mg", "3k", 0.834, 0.166, 0.5], ["Mg", "6n", 0.4992, 0.5008, 0.245], ["Cr", "1c", "1/3", "2/3", 0], ["Sb", "1d", "1/3", "2/3", 0.5]], "relaxed_in": "r²SCAN", "starting_structure": "a calculated one from the Alexandria database"}, "ground_state": {"method": "r²SCAN", "program": "dft", "energy_above_hull_meV_per_atom": 81, "magnetic_order": "antiferromagnetic"}, "notes_on_the_results": {"notes": ["In the calculated order, spins are opposed in 2/3 of the Cr–Cr pairs at 6.32 Å. The real crystal's pattern can be another.", "It isn't an altermagnet, since a translation takes one spin's atoms to the other's, which makes the two spins' bands the same at every k-point. None of the orders that were searched is one.", "The remaining notes are on the crystal's structure and ground state.", "A non-collinear magnetic order, of which none was calculated, is likely to be lower.", "In its magnetic order, a distortion strains the crystal by up to 0.3%, which is averaged out in the structure that is given."]}}